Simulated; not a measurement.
{"formula": "Zr6Zn23B", "space_group": "Fm-3m", "property": "optical response and colour of a metal", "method": {"name": "r²SCAN", "program": "dft", "known_error": "In our tests on 21 metals, its reflectance near 633 nm missed the measured one by 4 percentage points in the median, but by 19 to 28 in copper, TiN and AuAl₂, and in an earlier test by 38 in VN."}, "notes": ["The spectrum is that of independent particles, without local fields or spin–orbit coupling. The free electrons' damping isn't calculated, but taken as 0.1 eV. The transitions between bands are smeared by 0.1 eV, and their lifetimes, which would smooth peaks and dips, are left out.", "A reflectance is a flat surface's at normal incidence, and the colour is that of its mirror reflection in daylight. They and ε are means over polarisations. The film is free-standing and has that mean ε, and the sunlight is AM1.5G. The sphere is far smaller than the wavelength, and a value for a range is a mean over photon energy. The dip is the lowest clear local minimum from 390 to 750 nm, and its place is only rough.", "The lowest plasmon is taken as the first energy at which ε₁ rises through zero with an ε₂ under 2, or under 5 if that zero is sharp. The strongest peak of energy loss can lie far higher. Over 8 eV ε₁ often grazes zero, so the plasmon can be many eV wide, and another zero could have counted. Its energy hasn't been tested against measurement."], "values": {"unscreened_plasma_energy_of_free_electrons_eV": 2.32, "lowest_plasmon_eV": 14.73, "interband_onset_eV": null, "reflectance_percent": {"450 nm": 51, "550 nm": 56, "633 nm": 57, "650 nm": 57}, "permittivity_at_633_nm": {"ε1": 2.9, "ε2": 28}, "dip_in_reflectance": {"wavelength_nm": 420, "reflectance_percent": 50}, "interband_ε2": {"0.5 eV": 45, "0.75 eV": 42, "1 eV": 38, "1.25 eV": 38, "1.5 eV": 32, "2 eV": 27, "3 eV": 19, "5 eV": 8.5}, "colour_CIELAB": {"L*": 79, "a*": 1, "b*": 5, "C*": 5}, "sunlight_absorbed_by_an_opaque_piece_percent": 42, "daylight_through_a_10_nm_film_percent": 19, "absorption_of_a_small_sphere_in_water_um2_per_um3": {"400 to 700 nm": 12, "700 to 1350 nm": 3.7}, "mean_interband_ε2_from_800_to_2500_nm": 39}, "structure": {"cell": {"a": 12.184}, "sites": [["Zr", "24e", 0.3039, 0, 0], ["Zn", "4a", 0, 0, 0], ["Zn", "24d", 0, 0.25, 0.25], ["Zn", "32f", 0.1216, 0.1216, 0.1216], ["Zn", "32f", 0.331, 0.331, 0.331], ["B", "4b", 0.5, 0.5, 0.5]], "relaxed_in": "r²SCAN", "starting_structure": "a guess, made by putting other elements into another crystal's structure, and relaxing or resizing it with learned potentials"}, "ground_state": {"method": "r²SCAN", "program": "dft", "energy_above_hull_meV_per_atom": 0, "magnetic_order": "none"}, "notes_on_the_results": {"notes": ["The mean ε₁ first rises through zero at 0.44 eV, but with an ε₂ of 53 that is too damped to count as a plasmon. The lowest zero that is sharp, or has little loss, is the plasmon at 14.73 eV.", "The mean ε₂ of the transitions between bands is already over 1 at 0.3 eV, the lowest energy that is looked at, so no onset is given. A clear window, in which it stays under 1 just above the plasmon, is looked for only where the plasmon lies under 5 eV.", "The absorption of a small sphere of it in water has no strong, clear peak between 0.5 and 5 eV, but rises to 57 μm² per μm³ by 5 eV. The sphere's plasmon needs ε₁ near −3.5 and a small ε₂."]}, "run_times": {"this_property": ["r²SCAN single point with independent-particle optics (30 atoms, 5×5×5 k-mesh, 344 bands, k·p interpolation between the k-points): 3.0 min on 4 vCPUs (Intel Xeon)."]}}